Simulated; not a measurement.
{"material": "amorphous Mg₀.₉La₀.₁O₀.₆₄N₀.₂₇ on 4H-SiC", "family": "amorphous insulators on GaN and silicon carbide", "design": {"channel": "4H-SiC", "host": "Mg", "guest": "La", "share": 0.1, "nitrogen": 0.3}, "what": "one cell of amorphous Mg₀.₉La₀.₁O₀.₆₄N₀.₂₇", "formula": "La7Mg62N19O44", "method": "Quenched from the melt with the learned potential PET-MAD, which also gave the vibrations, and relaxed with its cell in r²SCAN (our DFT code). The gap with vibrations is from one snapshot, so its difference from the gap at rest is noisy. A gap is at Γ. It passes over one filled level for every 20 anions, and up to as many empty ones that are spread over fewer than ten atoms. The optical permittivity is from r²SCAN in VASP.", "check_against_measurements": {"summary": "Barriers for holes were compared with 18 photoemission values from three groups, mostly of simple oxides on GaN. A change of insulator within one group's values was 0.63 eV off, against 1.03 eV for predicting no change, but among the metal oxides alone it was hardly better than predicting no change. Barriers for electrons failed the same check (1.6 eV off, no better than no change), and oxynitrides, the interface's own dipole and the other properties are unchecked.", "properties": {"barrier for holes": {"bar": "missed, with an error in a change of 0.63 eV, where 0.5 was allowed and predicting no change gives 1.03", "least_change_taken_as_resolved": "0.65 eV"}}, "failed": {"barrier for electrons": "an error in a change of 1.63 eV, against a bar of 0.50 and 1.60 for predicting no change"}}, "known_limit": "Against 12 measured cases on GaN and SiC, ten of this method's conduction edges were within about 0.8 eV, as often high as low. MgO's was about 3 eV too low, and that of an oxide of Al and Ti 1.5 eV too high. So a change in the barrier for electrons between insulators was no better than predicting none.", "caveats": ["By our own rule, a cell is partly crystallised if its cations' strongest Bragg peak is over half a perfect crystal's. Glassy ones have 0.15 to 0.4 of it, and some lie between.", "The hybrid's gaps of these glasses can miss those of real films by about 2 eV either way. Silica's is 9.9 eV against a measured 8.9 (Afanas'ev and Stesmans, 2000), and MgO's barriers on GaN are 2.3 eV for holes and 0.1 for electrons, against a measured 1.2 and 2.8 (Supardan and colleagues, 2019)."], "quench_ps": 13.8, "partly_crystallised": false, "density_g_cm3": 3.314, "optical_permittivity_zz": 3.943, "gap_ev": {"r2scan": 1.812, "hse06": 2.477, "dielectric_dependent_pbe0": 3.212, "dielectric_dependent_pbe0_with_vibrations": 2.923}, "cations": {"La": {"anions_around": 5.286, "median_bond_angstrom": 2.437}, "Mg": {"anions_around": 4.129, "median_bond_angstrom": 2.055}}, "largest_force_left_ev_angstrom": 0.028, "structure_from_learned_potential": {"lattice_angstrom": [[11.995, 0.0, 0.0], [0.0, 11.995, 0.0], [0.0, 0.0, 11.995]], "sites_fractional": [["Mg", 0.4734, 0.954, 0.3995], ["Mg", 0.2188, 0.2837, 0.2615], ["Mg", 0.3455, 0.183, 0.0431], ["O", 0.4919, 0.1901, 0.1264], ["O", 0.0572, 0.0441, 0.963], ["La", 0.9955, 0.8527, 0.9748], ["Mg", 0.3545, 0.9816, 0.6024], ["La", 0.371, 0.2079, 0.7647], ["Mg", 0.8732, 0.6265, 0.8789], ["O", 0.3034, 0.264, 0.5874], ["O", 0.5707, 0.179, 0.6191], ["Mg", 0.2364, 0.8849, 0.4408], ["O", 0.4085, 0.7735, 0.0943], ["O", 0.5305, 0.7435, 0.8362], ["O", 0.4038, 0.419, 0.7676], ["N", 0.8493, 0.1857, 0.496], ["N", 0.0047, 0.6492, 0.9928], ["O", 0.5018, 0.8923, 0.5538], ["Mg", 0.4639, 0.7784, 0.2569], ["Mg", 0.7355, 0.138, 0.3685], ["La", 0.2825, 0.4658, 0.622], ["N", 0.1138, 0.8862, 0.1345], ["Mg", 0.1106, 0.4343, 0.3905], ["N", 0.2261, 0.5429, 0.4438], ["O", 0.3673, 0.3326, 0.3106], ["Mg", 0.9171, 0.1278, 0.9304], ["Mg", 0.1357, 0.6462, 0.8741], ["N", 0.9081, 0.7124, 0.259], ["O", 0.7768, 0.1975, 0.0155], ["Mg", 0.7118, 0.1929, 0.8484], ["N", 0.5874, 0.4209, 0.1239], ["Mg", 0.5989, 0.4973, 0.5669], ["O", 0.734, 0.5231, 0.3531], ["Mg", 0.722, 0.2304, 0.5979], ["Mg", 0.6173, 0.6347, 0.3683], ["Mg", 0.0721, 0.7454, 0.2231], ["Mg", 0.5809, 0.0202, 0.6368], ["Mg", 0.031, 0.017, 0.2224], ["O", 0.3862, 0.6804, 0.6629], ["O", 0.1975, 0.6505, 0.1767], ["Mg", 0.9595, 0.3681, 0.237], ["Mg", 0.7319, 0.0316, 0.0306], ["O", 0.9739, 0.1892, 0.2118], ["O", 0.8606, 0.5382, 0.7399], ["Mg", 0.4417, 0.9293, 0.0763], ["Mg", 0.1913, 0.0138, 0.0599], ["O", 0.2269, 0.8784, 0.6068], ["Mg", 0.8814, 0.6104, 0.1129], ["O", 0.9583, 0.9243, 0.6535], ["Mg", 0.8568, 0.3541, 0.979], ["Mg", 0.9738, 0.8113, 0.4049], ["Mg", 0.4836, 0.5901, 0.7773], ["O", 0.7891, 0.038, 0.8613], ["La", 0.6834, 0.7941, 0.9364], ["Mg", 0.1395, 0.1571, 0.8794], ["Mg", 0.8164, 0.1964, 0.1729], ["O", 0.6201, 0.5133, 0.734], ["Mg", 0.8818, 0.0118, 0.5255], ["N", 0.5439, 0.2152, 0.8776], ["N", 0.3208, 0.048, 0.4426], ["Mg", 0.3119, 0.0576, 0.2723], ["O", 0.8072, 0.2547, 0.7354], ["O", 0.8237, 0.8956, 0.0548], ["La", 0.7859, 0.8694, 0.2456], ["N", 0.2472, 0.7844, 0.8911], ["O", 0.3443, 0.0234, 0.9827], ["Mg", 0.3403, 0.437, 0.923], ["Mg", 0.2956, 0.9478, 0.8421], ["O", 0.7592, 0.2878, 0.2933], ["Mg", 0.405, 0.7098, 0.9418], ["La", 0.4627, 0.2393, 0.4735], ["O", 0.7254, 0.0653, 0.2013], ["Mg", 0.5543, 0.384, 0.8254], ["Mg", 0.2435, 0.7511, 0.7112], ["O", 0.1141, 0.3913, 0.1818], ["N", 0.927, 0.9724, 0.3589], ["O", 0.5756, 0.0964, 0.3808], ["Mg", 0.6416, 0.5113, 0.9896], ["O", 0.9499, 0.4441, 0.3844], ["N", 0.6202, 0.6686, 0.5438], ["O", 0.7207, 0.3901, 0.5687], ["O", 0.7108, 0.3871, 0.9012], ["Mg", 0.4754, 0.5572, 0.1321], ["Mg", 0.7583, 0.4164, 0.7354], ["N", 0.2615, 0.272, 0.9207], ["O", 0.3648, 0.7999, 0.3903], ["N", 0.1062, 0.6571, 0.6939], ["O", 0.9455, 0.6883, 0.5131], ["Mg", 0.3828, 0.4831, 0.378], ["Mg", 0.1162, 0.6625, 0.5129], ["Mg", 0.1245, 0.3771, 0.8698], ["O", 0.6155, 0.8128, 0.3407], ["N", 0.4681, 0.5491, 0.9551], ["Mg", 0.0901, 0.2465, 0.086], ["Mg", 0.6049, 0.2752, 0.0279], ["Mg", 0.879, 0.5972, 0.3832], ["Mg", 0.1088, 0.9845, 0.6523], ["O", 0.1945, 0.5078, 0.9348], ["O", 0.4577, 0.4365, 0.5145], ["Mg", 0.2397, 0.7735, 0.0754], ["Mg", 0.5088, 0.0492, 0.8958], ["Mg", 0.7205, 0.4307, 0.2198], ["Mg", 0.0077, 0.5264, 0.6851], ["O", 0.5855, 0.9643, 0.0112], ["Mg", 0.9893, 0.1639, 0.3953], ["O", 0.1244, 0.2707, 0.3967], ["Mg", 0.4488, 0.7152, 0.5099], ["O", 0.1314, 0.7726, 0.3853], ["Mg", 0.8147, 0.9302, 0.7357], ["Mg", 0.9569, 0.757, 0.6679], ["O", 0.4442, 0.964, 0.2332], ["Mg", 0.48, 0.8219, 0.7093], ["Mg", 0.2712, 0.6679, 0.3258], ["Mg", 0.4842, 0.3277, 0.2059], ["N", 0.8158, 0.7666, 0.788], ["Mg", 0.2079, 0.1689, 0.4949], ["O", 0.7552, 0.6274, 0.0021], ["N", 0.443, 0.9882, 0.7505], ["Mg", 0.5636, 0.0773, 0.2176], ["O", 0.0948, 0.3924, 0.7003], ["Mg", 0.127, 0.5333, 0.0845], ["Mg", 0.8011, 0.3768, 0.4289], ["Mg", 0.7255, 0.647, 0.6859], ["N", 0.218, 0.1452, 0.1633], ["N", 0.4564, 0.6093, 0.2944], ["La", 0.9787, 0.242, 0.6526], ["N", 0.0035, 0.272, 0.9241], ["O", 0.2021, 0.0666, 0.7606], ["O", 0.0679, 0.1055, 0.5492], ["O", 0.862, 0.4366, 0.1254], ["O", 0.7293, 0.9563, 0.5941], ["Mg", 0.6538, 0.8299, 0.5094]]}, "structure_after_r2scan": {"lattice_angstrom": [[11.926, -0.032, -0.073], [-0.032, 11.965, -0.068], [-0.073, -0.068, 12.113]], "sites_fractional": [["Mg", 0.4745, 0.9542, 0.3992], ["Mg", 0.2193, 0.2819, 0.262], ["Mg", 0.345, 0.1835, 0.0446], ["O", 0.4928, 0.1905, 0.1268], ["O", 0.0571, 0.0456, 0.967], ["La", 0.9958, 0.8517, 0.9739], ["Mg", 0.3558, 0.9794, 0.6008], ["La", 0.3694, 0.2076, 0.7651], ["Mg", 0.8729, 0.6265, 0.8781], ["O", 0.3006, 0.2636, 0.5882], ["O", 0.5684, 0.1783, 0.619], ["Mg", 0.2366, 0.8846, 0.4391], ["O", 0.4096, 0.7712, 0.0945], ["O", 0.5294, 0.7435, 0.8355], ["O", 0.4025, 0.4211, 0.7679], ["N", 0.8479, 0.186, 0.4949], ["N", 0.0057, 0.6505, 0.9917], ["O", 0.5017, 0.8928, 0.5539], ["Mg", 0.4631, 0.7776, 0.2574], ["Mg", 0.7358, 0.1414, 0.3665], ["La", 0.2817, 0.4651, 0.6207], ["N", 0.1169, 0.8854, 0.1347], ["Mg", 0.1127, 0.4341, 0.3864], ["N", 0.227, 0.5444, 0.4443], ["O", 0.3691, 0.3317, 0.3108], ["Mg", 0.9164, 0.1277, 0.9323], ["Mg", 0.1367, 0.6453, 0.8734], ["N", 0.9081, 0.7134, 0.2566], ["O", 0.7758, 0.198, 0.0161], ["Mg", 0.711, 0.1932, 0.8483], ["N", 0.5881, 0.4211, 0.1242], ["Mg", 0.5985, 0.4977, 0.568], ["O", 0.7342, 0.5239, 0.3541], ["Mg", 0.7204, 0.2301, 0.596], ["Mg", 0.6163, 0.6341, 0.3705], ["Mg", 0.0735, 0.7459, 0.2223], ["Mg", 0.581, 0.0203, 0.6406], ["Mg", 0.0336, 0.017, 0.2208], ["O", 0.3851, 0.6799, 0.662], ["O", 0.1978, 0.6491, 0.1763], ["Mg", 0.9565, 0.3668, 0.2389], ["Mg", 0.7309, 0.0321, 0.0308], ["O", 0.9739, 0.1868, 0.2093], ["O", 0.8615, 0.538, 0.7396], ["Mg", 0.4416, 0.9275, 0.0766], ["Mg", 0.1925, 0.0127, 0.0598], ["O", 0.2266, 0.8771, 0.6043], ["Mg", 0.8824, 0.6121, 0.1112], ["O", 0.9585, 0.9262, 0.6551], ["Mg", 0.8572, 0.3547, 0.9811], ["Mg", 0.9746, 0.8131, 0.4014], ["Mg", 0.4827, 0.5886, 0.7777], ["O", 0.7881, 0.0377, 0.8617], ["La", 0.6847, 0.7962, 0.9329], ["Mg", 0.1391, 0.1569, 0.8826], ["Mg", 0.8161, 0.1949, 0.172], ["O", 0.62, 0.5128, 0.7337], ["Mg", 0.8828, 0.0118, 0.5253], ["N", 0.5434, 0.2152, 0.8782], ["N", 0.3202, 0.0476, 0.4417], ["Mg", 0.3115, 0.0559, 0.2721], ["O", 0.8049, 0.2528, 0.7343], ["O", 0.8254, 0.8988, 0.056], ["La", 0.7856, 0.8707, 0.2442], ["N", 0.2491, 0.783, 0.89], ["O", 0.3451, 0.0223, 0.9835], ["Mg", 0.3406, 0.4373, 0.9232], ["Mg", 0.2954, 0.9468, 0.8428], ["O", 0.7674, 0.2907, 0.2911], ["Mg", 0.4065, 0.7092, 0.9419], ["La", 0.4597, 0.239, 0.4754], ["O", 0.7245, 0.0654, 0.2017], ["Mg", 0.5543, 0.3846, 0.8273], ["Mg", 0.2426, 0.7514, 0.7108], ["O", 0.1134, 0.3912, 0.1855], ["N", 0.9299, 0.9744, 0.358], ["O", 0.5748, 0.1016, 0.3789], ["Mg", 0.6423, 0.5117, 0.9917], ["O", 0.9518, 0.4463, 0.3855], ["N", 0.6194, 0.6691, 0.5447], ["O", 0.7209, 0.3901, 0.5678], ["O", 0.7121, 0.3882, 0.9011], ["Mg", 0.4742, 0.5569, 0.1317], ["Mg", 0.7579, 0.4157, 0.7362], ["N", 0.2639, 0.2717, 0.9209], ["O", 0.366, 0.8003, 0.3899], ["N", 0.1043, 0.6578, 0.6929], ["O", 0.9443, 0.6941, 0.5099], ["Mg", 0.3832, 0.4832, 0.3784], ["Mg", 0.1153, 0.6642, 0.5121], ["Mg", 0.1237, 0.3756, 0.8711], ["O", 0.6172, 0.8158, 0.3424], ["N", 0.4702, 0.5492, 0.9551], ["Mg", 0.0874, 0.2439, 0.089], ["Mg", 0.604, 0.2748, 0.0283], ["Mg", 0.8802, 0.5988, 0.3809], ["Mg", 0.1102, 0.9844, 0.6508], ["O", 0.1939, 0.5075, 0.9361], ["O", 0.4567, 0.4371, 0.5149], ["Mg", 0.239, 0.7703, 0.0741], ["Mg", 0.5069, 0.0492, 0.8976], ["Mg", 0.7232, 0.4334, 0.2196], ["Mg", 0.008, 0.525, 0.6854], ["O", 0.5847, 0.9628, 0.0109], ["Mg", 0.9875, 0.1608, 0.3942], ["O", 0.1241, 0.2684, 0.3945], ["Mg", 0.4472, 0.7148, 0.5104], ["O", 0.1316, 0.7715, 0.3833], ["Mg", 0.8155, 0.9311, 0.7357], ["Mg", 0.9557, 0.7577, 0.6658], ["O", 0.4438, 0.9628, 0.2328], ["Mg", 0.4795, 0.8203, 0.709], ["Mg", 0.2706, 0.6668, 0.3253], ["Mg", 0.4875, 0.3277, 0.2087], ["N", 0.8163, 0.7671, 0.7869], ["Mg", 0.206, 0.1676, 0.494], ["O", 0.755, 0.6305, 0.0014], ["N", 0.4425, 0.9865, 0.7512], ["Mg", 0.5625, 0.0774, 0.2177], ["O", 0.0939, 0.3912, 0.7027], ["Mg", 0.1261, 0.5314, 0.0844], ["Mg", 0.8028, 0.3792, 0.43], ["Mg", 0.7249, 0.6469, 0.6858], ["N", 0.2184, 0.1442, 0.1632], ["N", 0.4565, 0.6079, 0.2936], ["La", 0.977, 0.2403, 0.6511], ["N", 0.0033, 0.2728, 0.9295], ["O", 0.1995, 0.0645, 0.7643], ["O", 0.0668, 0.1037, 0.5485], ["O", 0.8635, 0.4398, 0.1254], ["O", 0.7294, 0.957, 0.5952], ["Mg", 0.6538, 0.8302, 0.5105]]}, "run_times": ["r²SCAN and HSE06 on the channel's crystal in our DFT code (8 atoms): 8 s on 16 vCPUs (Intel Xeon).", "melt, quench and vibrations of the glass with PET-MAD, 6 runs (132 atoms): 1,288 to 1,425 s each on 4 vCPUs (Intel Xeon).", "r²SCAN relaxation of the glass in our DFT code, 6 runs (132 atoms): 103 to 543 s each on 16 vCPUs (AMD EPYC).", "levels of the glass in our DFT code, once with HSE06 and twice with dielectric-dependent PBE0, 6 runs (132 atoms): 415 to 891 s each on 16 vCPUs (AMD EPYC, Intel Xeon).", "melt and quench of the insulator on the channel with PET-MAD, 10 runs (303 atoms): 1,131 to 2,499 s each on 16 vCPUs (AMD EPYC).", "r²SCAN relaxation of the stack in our DFT code, 10 runs (399 atoms): 291 to 1,221 s each on 16 vCPUs (Intel Xeon)."]}